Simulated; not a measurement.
{"formula": "MgGa6", "space_group": "P4/nbm", "property": "relaxed structure and formation energy", "method": {"name": "r²SCAN", "program": "dft", "known_error": "On alloys and other crystals with few anions or none in our tests, it missed measured formation enthalpies by 0.05 eV per atom and volumes by 1.5% on average. Its competing phases and elements may have used any of our builds. Put on one zero, their energies agreed within 0.13 meV per atom in nine of ten, but about one magnetic run in fifty ended in another state."}, "notes": ["A learned potential took the relaxation's first steps, and DFT finished it. No distortion of lower symmetry was looked for, except any that an order of spins or orbitals brings, so the crystal may be unstable against one.", "The hull is built from a list of measured and predicted phases of these elements, in the same method. Most of those were relaxed by a learned potential and then loosely by DFT, which in a few left the potential's cell as it was.", "The states at the Fermi level are averaged over about 0.1 eV.", "A label such as Ga1 counts that element's sites, in the structure's order.", "The formation energy is relative to hcp Mg and α-Ga.", "Our list of phases has no other structure of this formula, so none was compared."], "structure": {"origin_choice": 2, "cell": {"a": 6.012, "c": 7.245}, "sites": [["Mg", "2c", 0.75, 0.25, 0], ["Ga", "4g", 0.25, 0.25, 0.1694], ["Ga", "8m", 0.0832, 0.9168, 0.3526]], "relaxed_in": "r²SCAN", "before_relaxation": {"source": "a calculated one, made by putting other elements into a structure from the Materials Project or the Crystallography Open Database and relaxing it with the learned potential PET-OMat", "space_group": "P4/nbm", "origin_choice": 2, "cell": {"a": 6.115, "c": 7.401}, "sites": [["Mg", "2c", 0.75, 0.25, 0], ["Ga", "4g", 0.25, 0.25, 0.1677], ["Ga", "8m", 0.0843, 0.9157, 0.3535]]}}, "values": {"formation_energy_eV_per_atom": -0.008, "energy_above_hull_meV_per_atom": 61, "cohesive_energy_eV_per_atom": 2.69, "band_gap_eV": 0.0, "states_at_fermi_level_per_eV_per_atom": 0.31, "unenhanced_sommerfeld_coefficient_mJ_per_K2_per_mol_of_atoms": 0.73, "density_g_per_cm3": 5.61, "volume_Å3_per_atom": 18.71, "magnetic_order": "none", "dimensions_of_bonding": 3, "is_polar": false, "nearest_neighbours_Å": {"Ga–Ga": 2.45, "Mg–Ga": 2.92}, "neighbours": {"Mg": "12 Ga (4 at 2.92 and 8 at 3.25 Å)", "Ga1": "5 Ga (1 at 2.45 and 4 at 2.60 Å) and 4 Mg at 3.25 Å", "Ga2": "10 Ga at 2.56 to 3.17 Å and 1 Mg at 2.92 Å"}, "lowest_mixture_of_other_formulas": [{"formula": "Mg2Ga5", "space_group": "I4/mmm", "share_of_atoms": 0.5, "formation_energy_eV_per_atom": -0.137, "structure_is_from": "the Materials Project"}, {"formula": "Ga", "share_of_atoms": 0.5}], "energy_above_that_mixture_meV_per_atom": 61}, "notes_on_the_results": {"notes": ["The relaxed crystal is itself among the listed phases, one from Alexandria.", "No moments survive from a start with parallel spins."]}, "run_times": {"relaxation_and_ground_state": ["The learned potential PET-MAD, first guess at the structure, which DFT may not use (14 atoms): 13 s on 4 vCPUs (AMD EPYC).", "r²SCAN single point, 4 runs (14 atoms): from 9 s (128 k-points, light settings) to 19 s (320 k-points) on 4 vCPUs (AMD EPYC), summing to 59 s.", "r²SCAN relaxation, 2 runs (14 atoms, 4 steps): 8 s (150 k-points) and 11 s (320 k-points) on 16 vCPUs (AMD EPYC).", "r²SCAN single point with band energies (14 atoms, 192 k-points, bands at 90 k-points): 14 s on 16 vCPUs (AMD EPYC).", "Together these used 14 vCPU-minutes."]}}